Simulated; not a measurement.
{"formula": "C6H9N5O4", "space_group": "P-1", "property": "band gap", "method": {"name": "HSE06, without phonons or spin–orbit coupling, but for the values that name the coupling", "program": "dft", "known_error": "In our tests on crystals of molecules or rare-gas atoms, HSE06's gap was 2 to 4.6 eV narrower than our G₀W₀'s and 3.8 narrower than one measured band gap, though 0.3 above one edge of absorption."}, "notes": ["Coordinates of k are in the reciprocal axes of the conventional cell."], "values": {"band_gap_eV": 4.9, "gap_type": "direct", "valence_top_at": "zone-boundary point k = (0.5, 0, 0.5)", "conduction_bottom_at": "zone-boundary point k = (0.5, 0, 0.5)", "least_direct_gap_eV": 4.9, "band_gap_with_spin_orbit_eV": 4.9}, "structure": {"cell": {"a": 5.596, "b": 7.714, "c": 10.833, "alpha": 75.04, "beta": 75.27, "gamma": 73.79}, "sites": [["C", "2i", 0.0176, 0.4626, 0.2146], ["C", "2i", 0.0456, 0.4093, 0.6951], ["C", "2i", 0.0563, 0.8262, 0.368], ["C", "2i", 0.2765, 0.2989, 0.5146], ["C", "2i", 0.2936, 0.8365, 0.9168], ["C", "2i", 0.4759, 0.1991, 0.0183], ["H", "2i", 0.0105, 0.3236, 0.2698], ["H", "2i", 0.067, 0.1717, 0.0404], ["H", "2i", 0.1247, 0.4931, 0.847], ["H", "2i", 0.2035, 0.4639, 0.1528], ["H", "2i", 0.1799, 0.0209, 0.4118], ["H", "2i", 0.2522, 0.7131, 0.2031], ["H", "2i", 0.3189, 0.9689, 0.2576], ["H", "2i", 0.4233, 0.6, 0.5927], ["H", "2i", 0.5189, 0.2225, 0.351], ["O", "2i", 0.0953, 0.7958, 1.0004], ["O", "2i", 0.2992, 0.125, 0.0882], ["O", "2i", 0.307, 0.8954, 0.7996], ["O", "2i", 0.4789, 0.2968, 0.907], ["N", "2i", 0.0995, 0.7126, 0.2826], ["N", "2i", 0.1332, 0.1791, 0.5288], ["N", "2i", 0.2116, 0.9355, 0.3478], ["N", "2i", 0.2354, 0.4186, 0.5955], ["N", "2i", 0.4693, 0.3086, 0.4146]], "relaxed_in": "r²SCAN+rVV10", "starting_structure": "a measured one from the Crystallography Open Database"}, "ground_state": {"method": "r²SCAN+rVV10", "program": "dft", "energy_above_hull_meV_per_atom": 95, "band_gap_eV": 3.6, "magnetic_order": "none"}, "notes_on_the_results": {"notes": ["The valence bands are as high at the zone-boundary point k = (0.5, 0.5, 0), to within 0.01 eV.", "Spin–orbit coupling doesn't change the gap in r²SCAN on this structure, and so is taken not to change HSE06's.", "The remaining notes are on the crystal's structure and ground state.", "Its volume ends 6% smaller than in the measured structure from which it began. The calculation leaves out thermal and zero-point expansion."]}, "run_times": {"this_property": ["HSE06 single point with band energies (48 atoms, 18 k-points, bands at 6 k-points): 36 s on 16 vCPUs (AMD EPYC).", "r²SCAN single point, 2 runs (48 atoms): 6 s (24 k-points) and 19 s (105 k-points) on 16 vCPUs (AMD EPYC).", "r²SCAN single point with band energies, 2 runs (48 atoms, 24 k-points): 17 s (bands at 75 k-points) and 22 s (bands at 115 k-points) on 16 vCPUs (AMD EPYC).", "r²SCAN+SOC single point with band energies (48 atoms, 24 k-points, with a search for the band edges over many further k-points): 22 s on 16 vCPUs (AMD EPYC).", "Together these used 33 vCPU-minutes.", "Of these, the runs added for a study of the band edges with spin–orbit coupling (methods run: r²SCAN, r²SCAN+SOC) used 23 vCPU-minutes.", "A calculation may also rest on runs that weren't added for it."]}}